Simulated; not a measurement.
{"formula": "HfZrCoSi2", "space_group": "C2/m", "property": "orbital make-up of the electronic states", "method": {"name": "r²SCAN, with Löwdin's projections of the states", "program": "our DFT code", "known_error": "In our tests on 61 crystals, our DFT code and VASP agreed within 0.05 eV on a centre and 1 point on a share nine times in ten, but another choice of orbitals often changes a share by 10 to 60% of itself, and typically moves a centre by 0.1 eV, or by 0.3 for an early metal's d and 0.7 for a metal's p."}, "notes": ["Our DFT code projects the states on free atoms' orbitals, made orthogonal by Löwdin's method, and our own script averages over energy, so counts and shares are approximate.", "A shell's centre is the mean energy of the middle 80% of its filled states, over all its element's atoms, and its marks are the means around their 10% and 90% points. Its count includes its share of the bonds, so a formally empty shell has one too.", "Energies are from the Fermi level, and states are counted down to −12 eV, or −17 for Hf 5d, Zr 4d and Si 3p. A shell may have gaps between its marks, so its centre is a mean and needn't be a level. Weight in a distant band can pull a mark far out, and the centre too.", "Densities of states are of both spins, and are converged to about 5%, except beside narrow peaks and in dips. Those at the Fermi level are averaged over about 0.1 eV, so beside a steep edge they take in its tail.", "The rest of the states lies in shells that aren't named, such as most elements' outer s, or in no orbital, as between the atoms. Most metals' empty p shells aren't projected on, so their neighbours' counts and shares take in part of that weight.", "These states are calculated without spin–orbit coupling, which would split Hf 5d.", "The remaining notes are on the crystal's structure and ground state.", "r²SCAN can give a metal moments that are too large, or that the real one lacks, and can choose the wrong order."], "structure": {"cell": {"a": 9.787, "b": 3.893, "c": 9.379, "beta": 118.4}, "sites": [["Hf", "4i", 0.0004, 0, 0.1734], ["Zr", "4i", 0.1872, 0, 0.6005], ["Co", "4i", 0.2744, 0, 0.1258], ["Si", "4i", 0.3563, 0, 0.9304], ["Si", "4i", 0.488, 0, 0.6247]], "relaxed_in": "r²SCAN", "starting_structure": "a calculated one from the Open Quantum Materials Database"}, "values": {"filled_shells": {"Hf 5d": {"electrons_per_atom": 3.2, "centre_eV": -2.94, "lower_mark_eV": -7.4, "upper_mark_eV": -0.6}, "Zr 4d": {"electrons_per_atom": 3.2, "centre_eV": -2.09, "lower_mark_eV": -6.0, "upper_mark_eV": -0.5}, "Co 3d": {"electrons_per_atom": 7.9, "centre_eV": -2.3, "lower_mark_eV": -4.1, "upper_mark_eV": -0.9}, "Si 3p": {"electrons_per_atom": 3.0, "centre_eV": -3.7, "lower_mark_eV": -6.8, "upper_mark_eV": -1.5}}, "states_at_the_fermi_level_per_eV_per_atom": 0.36, "mean_states_per_eV_per_atom_in_ranges_from_the_fermi_level": {"−1.5 to 0 eV": 0.64, "−0.3 to 0 eV": 0.33, "0 to 0.3 eV": 0.55, "0 to 1.5 eV": 0.47}, "shares_at_the_fermi_level_percent": {"Co 3d": 28, "Hf 5d": 27, "Zr 4d": 27, "Si 3p": 11, "the rest": 6}, "states_at_the_fermi_level_per_eV_per_atom_of_its_element": {"Hf 5d": 0.49, "Zr 4d": 0.48, "Co 3d": 0.51, "Si 3p": 0.1}}, "ground_state": {"method": "r²SCAN", "program": "our DFT code", "energy_above_hull_meV_per_atom": 0, "magnetic_order": "antiferromagnetic"}, "notes_on_the_results": {"notes": ["Within 1.5 eV of the Fermi level the density of states, per eV and atom and averaged over about 0.1 eV, is highest (0.94) at the lower end of that range. Within 1.5 eV of the Fermi level it is lowest (0.30) at +1.25 eV."]}, "run_times": {"this_property": ["Our DFT code, r²SCAN single point with density of states (20 atoms, 180 k-points, 1,088-point k-mesh for the density of states, spin-polarised): 4.9 min on 16 vCPUs (AMD EPYC)."]}}